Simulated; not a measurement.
{"formula": "Zr5S8", "space_group": "R-3m", "property": "Raman spectrum", "method": {"name": "harmonic modes at Γ, from force constants by perturbation theory in r²SCAN", "program": "The DFT code, with our own scripts for the modes and their symmetries", "known_error": "In our tests on 8 metals, half of 23 measured Raman lines were met within 2.1%, but three were 13 to 15% off."}, "notes": ["Only a few kinds of bond are examined in naming a mode's motion, so it may also stretch others.", "The lines' areas aren't calculated.", "The k-points can move a metal's low modes far: in our tests a denser mesh raised one by half in one metal, and made a large imaginary one real in another.", "Wavevectors q are in the reciprocal axes of the conventional cell."], "caution": "Some of these results are doubtful; see the notes after them.", "structure": {"cell": {"a": 7.28, "c": 17.972}, "sites": [["Zr", "3a", 0, 0, 0], ["Zr", "3b", 0, 0, 0.5], ["Zr", "9d", 0.5, 0, 0.5], ["S", "6c", 0, 0, 0.2473], ["S", "18h", 0.1649, 0.8351, 0.5854]], "relaxed_in": "r²SCAN", "starting_structure": "a guess, made by putting other elements into another crystal's structure, and relaxing or resizing it with learned potentials"}, "values": {"lines_allowed_by_symmetry": 7, "strongest_line_cm-1": null, "strongest_line_percent_of_area": null, "strongest_line_efficiency_1e-9_per_cm_per_sr": null, "total_efficiency_1e-9_per_cm_per_sr": null, "lines": [{"frequency_cm-1": 241, "symmetry": "Eg", "kinetic_energy_and_motion": "S 100%"}, {"frequency_cm-1": 253, "symmetry": "Eg", "kinetic_energy_and_motion": "S 100%"}, {"frequency_cm-1": 271, "symmetry": "A1g", "kinetic_energy_and_motion": "S 100%"}, {"frequency_cm-1": 303, "symmetry": "Eg", "kinetic_energy_and_motion": "S 100%"}, {"frequency_cm-1": 316, "symmetry": "A1g", "kinetic_energy_and_motion": "S 100%"}, {"frequency_cm-1": 325, "symmetry": "Eg", "kinetic_energy_and_motion": "S 100%; stretches Zr–S"}, {"frequency_cm-1": 377, "symmetry": "A1g", "kinetic_energy_and_motion": "S 100%; stretches Zr–S"}], "optical_modes_by_where_symmetry_allows_them": {"Raman": "3A1g + 4Eg", "infrared": "6A2u + 8Eu", "neither Raman nor infrared": "2A1u + A2g"}}, "ground_state": {"method": "r²SCAN", "program": "dft", "energy_above_hull_meV_per_atom": 0, "magnetic_order": "none"}, "notes_on_the_results": {"notes": ["In r²SCAN the crystal has no gap, so any laser would be in resonance.", "Its harmonic spectrum, by frozen waves, has a mode of 73i cm⁻¹ at q = (0, 1/2, 1), so the crystal may distort at 0 K, and all of this is for the undistorted structure.", "The remaining notes are on the crystal's structure and ground state.", "Learned potentials relaxed some other structures of this formula and put them higher, and DFT didn't calculate them, so one may still be lower."]}, "run_times": {"this_property": ["r²SCAN DFPT Γ-point phonons with their ground state (13 atoms, 7×7×7 k-mesh): 20 min on 16 vCPUs (Intel Xeon)."]}}